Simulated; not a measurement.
{"formula": "GaAlN2", "space_group": "Pmc2_1", "property": "Seebeck coefficient against doping and temperature", "of": {"carriers": "electrons"}, "method": {"name": "Boltzmann equation at a constant relaxation time, on HSE06's bands with spin–orbit coupling, as our own script fitted them to its levels and r²SCAN's", "program": "The DFT code and BoltzTraP2 26.3.1"}, "notes": ["BoltzTraP2 interpolated the bands from 190 k-points that symmetry leaves distinct, and misses further points near the edges by about 1 meV.", "Each mass is that of one parabolic band with as many electrons and the same conductivity or Seebeck coefficient.", "The values without an axis are for grains of all orientations side by side.", "While one sign of carrier conducts, the coefficient depends on how the relaxation time changes with energy, and not on its length. The second set of values has scattering in proportion to the density of states, which in doped crystals missed measurements by more, nearly always falling short, and sometimes had the wrong sign.", "The highest power factor is sought among the dopings of 10¹⁷ to 10²¹ per cm³ that give the coefficient the carriers' own sign, and leave the Fermi level within 0.5 eV of the gap.", "Doping only moves the Fermi level in the static crystal's bands, which is crude at 10²¹ per cm³. Phonon drag and polarons are left out, and whether the crystal can be so doped or so heated isn't calculated.", "The remaining notes are on the crystal's structure and ground state.", "The gap in r²SCAN is typically 20 to 30% too narrow, by our tests."], "caution": "Some of these results are doubtful; see the notes after them.", "values": {"net_doping_per_cm3": [1e+18, 1e+19, 1e+20, 1e+21], "seebeck_coefficient_microvolt_per_K": {"300 K": [-322, -143, -38, null], "600 K": [-412, -221, -74, null], "900 K": [-466, -272, -106, null]}, "seebeck_coefficient_with_scattering_by_density_of_states_microvolt_per_K": {"300 K": [-273, -105, -21, null], "600 K": [-362, -175, -43, null], "900 K": [-414, -222, -66, null]}, "seebeck_coefficient_by_axis_microvolt_per_K": {"a": {"300 K": [-322, -143, -38, null], "600 K": [-412, -221, -74, null], "900 K": [-466, -272, -106, null]}, "b": {"300 K": [-322, -143, -38, null], "600 K": [-412, -221, -74, null], "900 K": [-466, -272, -107, null]}, "c": {"300 K": [-322, -143, -38, null], "600 K": [-412, -221, -74, null], "900 K": [-466, -272, -106, null]}}, "conductivity_over_relaxation_time_1e18_per_ohm_m_s": {"300 K": [0.1, 1.0, 9.3, null], "600 K": [0.1, 1.0, 9.2, null], "900 K": [0.098, 0.97, 9.0, null]}, "conductivity_over_relaxation_time_by_axis_1e18_per_ohm_m_s": {"a": {"300 K": [0.11, 1.1, 9.4, null], "600 K": [0.1, 1.0, 9.3, null], "900 K": [0.099, 0.99, 9.1, null]}, "b": {"300 K": [0.099, 0.98, 8.8, null], "600 K": [0.096, 0.95, 8.7, null], "900 K": [0.092, 0.92, 8.5, null]}, "c": {"300 K": [0.11, 1.1, 9.6, null], "600 K": [0.11, 1.0, 9.5, null], "900 K": [0.1, 1.0, 9.3, null]}}, "fermi_level_above_the_conduction_band_bottom_eV": {"300 K": [-0.03, 0.05, 0.28, null], "600 K": [-0.12, 0.02, 0.27, null], "900 K": [-0.23, -0.03, 0.25, null]}, "conductivity_mass_in_electron_masses": {"300 K": [0.27, 0.27, 0.3, null], "600 K": [0.28, 0.28, 0.31, null], "900 K": [0.29, 0.29, 0.31, null]}, "seebeck_mass_in_electron_masses": {"300 K": [0.26, 0.26, 0.27, null], "600 K": [0.27, 0.27, 0.28, null], "900 K": [0.27, 0.27, 0.28, null]}, "highest_power_factor_over_relaxation_time_1e10_W_per_m_K2_s": {"300 K": 2.1, "600 K": 5.8, "900 K": 10}, "doping_at_that_power_factor_per_cm3": {"300 K": 1e+19, "600 K": 3e+19, "900 K": 6e+19}, "seebeck_coefficient_at_that_power_factor_microvolt_per_K": {"300 K": -130, "600 K": -135, "900 K": -134}, "gap_of_these_bands_eV": 4.37}, "structure": {"cell": {"a": 3.145, "b": 5.438, "c": 5.093}, "sites": [["Ga", "2a", 0, 0.1683, 0], ["Al", "2b", 0.5, 0.3342, 0.4995], ["N", "2a", 0, 0.1734, 0.385], ["N", "2b", 0.5, 0.3404, 0.8712]], "relaxed_in": "r²SCAN", "starting_structure": "an ordered model of a disordered alloy, made by putting other elements into a structure from the Materials Project or the Crystallography Open Database and relaxing it with the learned potential PET-OMat"}, "ground_state": {"method": "r²SCAN", "program": "dft", "energy_above_hull_meV_per_atom": 3, "magnetic_order": "none"}, "notes_on_the_results": {"notes": ["The bands are r²SCAN's, corrected by a fit to HSE06's own levels at 70 k-points. Near the edges the fit misses a point that is left out of it by about 1 meV, on average.", "The bands have a gap of 4.37 eV, against a gap of 3.56 eV in r²SCAN with spin–orbit coupling.", "Within 0.3 eV of their bottom, the conduction bands have minima at Γ (one valley).", "A null Seebeck coefficient at one doping is where the Fermi level would lie over 0.5 eV beyond the gap, which wasn't calculated."], "on_the_method": {"known_error": "In our only tests with gaps over 1 eV in r²SCAN, on three oxides and TiCoSb, whose gaps reach 2.2 eV, it fell short of all 14 measured coefficients, typically by a third."}}, "run_times": {"this_property": ["r²SCAN+SOC single point with band energies, 2 runs (8 atoms, 108 k-points): 10 s (bands at 90 k-points) and 11 s (bands at 91 k-points) on 16 vCPUs (AMD EPYC).", "r²SCAN+SOC single point with band energies, 2 runs (8 atoms, 108 k-points): 15 s (bands at 29 k-points) and 16 s (bands at 22 k-points) on 4 vCPUs (AMD EPYC).", "Gaussian-process model of a hybrid's correction to the bands, 3 runs: 2 to 3 s each on 4 vCPUs (AMD EPYC), summing to 7 s.", "HSE06+SOC single point with band energies, 2 runs (8 atoms, 72 k-points, light settings): 57 s (bands at 28 k-points) and 65 s (bands at 20 k-points) on 16 vCPUs (AMD EPYC).", "BoltzTraP2, band interpolation and Boltzmann transport (8 atoms, 14 bands, 190 irreducible k-points): 9 s on 4 vCPUs (AMD EPYC).", "BoltzTraP2, band interpolation and search for valleys (8 atoms, 14 bands, 190 irreducible k-points): 4 s on 4 vCPUs (AMD EPYC).", "Together these used 42 vCPU-minutes."]}}